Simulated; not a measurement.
{"formula": "C12H20Ca2CuN6O22", "space_group": "P-1", "property": "orbital make-up of the electronic states", "method": {"name": "r²SCAN+U+rVV10 (U = 3 eV on Cu), with Löwdin's projections of the states", "program": "our DFT code", "known_error": "In our tests on eleven compounds of Cr to Ni, VASP's U, which acts on other orbitals than our DFT code's, gave the d states 1 to 9 points more of the valence edge, in one made the lowest empty state another band's, and moved the d states' centre up by up to 0.4 eV and the anion's p down by up to 0.6 in the five where those were compared, while another choice of orbitals often changes a share by 10 to 60% of itself."}, "notes": ["Our DFT code projects the states on free atoms' orbitals, made orthogonal by Löwdin's method, and our own script averages over energy, so counts and shares are approximate.", "A shell's centre is the mean energy of the middle 80% of its filled states, over all its element's atoms, and its marks are the means around their 10% and 90% points. Its count includes its share of the bonds, so a formally empty shell has one too.", "What a shell has below the lowest energy that is counted, as in the 2s bands of N, O and F, is left out, so its count can be short.", "Energies are from the valence-band top, and states are counted down to −12 eV. A shell may have gaps between its marks, so its centre is a mean and needn't be a level. Weight in a distant band can pull a mark far out, and the centre too.", "The U lowers the filled states of the shell that it acts on and raises the empty ones, so these figures depend on its size.", "The shares of the highest filled and the lowest empty state are means over any states that are degenerate with them. Those within 0.3 eV can differ, since a flatter band nearby can outweigh that state.", "The rest of the states lies in shells that aren't named, such as most elements' outer s, or in no orbital, as between the atoms. Most metals' empty p shells aren't projected on, so their neighbours' counts and shares take in part of that weight.", "The empty d shell of Ca is projected on for the shares, and not for the counts.", "The d shell of Ca is wide enough to take in part of the neighbours' states, so its weight in the filled states can be too high.", "The remaining notes are on the crystal's structure and ground state.", "In our tests on ten oxides and oxychlorides of divalent Cu, the gap in r²SCAN with a U missed measured ones by 0.4 eV on average, and was from 1.0 too narrow to 0.4 too wide.", "r²SCAN+U+rVV10 can choose the wrong magnetic order, or give one to a crystal that really has none."], "caution": "The crystal's structure or ground state is in some doubt; see the notes after the results.", "values": {"filled_shells": {"Cu 3d": {"electrons_per_atom": 9.2, "centre_eV": -3.2, "lower_mark_eV": -5.2, "upper_mark_eV": -1.3}, "C 2p": {"electrons_per_atom": 2.3, "centre_eV": -5.63, "lower_mark_eV": -10.0, "upper_mark_eV": -1.3}, "O 2p": {"electrons_per_atom": 4.8, "centre_eV": -3.36, "lower_mark_eV": -7.6, "upper_mark_eV": -0.8}, "N 2p": {"electrons_per_atom": 2.8, "centre_eV": -5.23, "lower_mark_eV": -8.4, "upper_mark_eV": -1.4}, "H 1s": {"electrons_per_atom": 0.4, "centre_eV": -6.63, "lower_mark_eV": -8.5, "upper_mark_eV": -3.9}}, "shares_within_0.3_eV_of_the_valence_band_top_percent": {"O 2p": 55, "C 2p": 14, "N 2p": 14, "Cu 3d": 10, "H 1s": 1, "the rest": 6}, "shares_within_0.3_eV_of_the_conduction_band_bottom_percent": {"Cu 3d": 55, "N 2p": 15, "O 2p": 14, "C 2p": 9, "H 1s": 1, "the rest": 7}, "shares_of_the_highest_filled_state_percent": {"O 2p": 44, "N 2p": 23, "Cu 3d": 13, "C 2p": 10, "H 1s": 2, "the rest": 9}, "shares_of_the_lowest_empty_state_percent": {"Cu 3d": 61, "O 2p": 15, "N 2p": 12, "C 2p": 5, "H 1s": 1, "the rest": 7}, "other_spins_edge_below_the_valence_band_top_eV": 0.24, "other_spins_edge_above_the_conduction_band_bottom_eV": 0.28, "top_and_bottom_have_opposite_spins": true}, "structure": {"cell": {"a": 7.349, "b": 8.452, "c": 9.924, "alpha": 94.57, "beta": 104.44, "gamma": 97.09}, "sites": [["Ca", "2i", 0.2995, 0.3242, 0.4996], ["Cu", "1a", 0, 0, 0], ["C", "2i", 0.1085, 0.8533, 0.2403], ["C", "2i", 0.1651, 0.7552, 0.1297], ["C", "2i", 0.2073, 0.7428, 0.9076], ["C", "2i", 0.2331, 0.6104, 0.1482], ["C", "2i", 0.2496, 0.5271, 0.279], ["C", "2i", 0.2779, 0.5979, 0.9279], ["O", "2i", -0.0001, 0.1646, 0.425], ["O", "2i", 0.0232, 0.9714, 0.1983], ["O", "2i", 0.1122, 0.4271, 0.2841], ["O", "2i", 0.1492, 0.818, 0.361], ["O", "2i", 0.2103, 0.5529, 0.6006], ["O", "2i", 0.2991, 0.1964, 0.0677], ["O", "2i", 0.2946, 0.2615, 0.7457], ["O", "2i", 0.3954, 0.0872, 0.622], ["O", "2i", 0.4068, 0.5511, 0.3691], ["O", "2i", 0.4257, 0.0671, 0.8436], ["O", "2i", 0.465, 0.2002, 0.3486], ["N", "2i", 0.1473, 0.8167, 0.0072], ["N", "2i", 0.285, 0.5303, 0.0449], ["N", "2i", 0.3715, 0.1384, 0.7392], ["H", "2i", -0.0104, 0.0762, 0.3527], ["H", "2i", 0.0696, 0.8666, 0.5065], ["H", "2i", 0.0955, 0.5793, 0.6223], ["H", "2i", 0.1952, 0.7957, 0.8107], ["H", "2i", 0.2945, 0.6529, 0.6052], ["H", "2i", 0.2938, 0.3096, 0.0527], ["H", "2i", 0.3223, 0.534, 0.8455], ["H", "2i", 0.3542, 0.1536, -0.0051], ["H", "2i", 0.4125, 0.1927, 0.2463], ["H", "2i", 0.5085, 0.0967, 0.3655]], "relaxed_in": "r²SCAN+U+rVV10 (U = 3 eV on Cu)", "starting_structure": "a measured one from the Crystallography Open Database"}, "ground_state": {"method": "r²SCAN+U+rVV10", "program": "our DFT code", "energy_above_hull_meV_per_atom": 253, "magnetic_order": "ferromagnetic", "kind_of_order_is_decided_in_this_method": false}, "notes_on_the_results": {"notes": ["The remaining notes are on the crystal's structure and ground state.", "Its volume ends 7% smaller than in the measured structure from which it began. The calculation leaves out thermal and zero-point expansion.", "The lowest calculated mixture of competing phases rests on the fitted energy of Cu, with which that metal's compounds are usually off by 0.1 eV for each of its atoms, and seldom by over 0.3. Alloys and other metal-rich compounds of Cu are left out in r²SCAN+U+rVV10, and one of them might lower the mixture.", "The magnetic order is undecided, since the lowest states are too close to rank with confidence. The spins lie 7.3 Å or more apart and hardly couple, so they would be paramagnetic at all but the lowest temperatures.", "The electrons with a U may settle in several states, and this is the lowest that a search found in this cell."]}, "run_times": {"this_property": ["Our DFT code, r²SCAN+U+rVV10 single point with density of states, 2 runs (63 atoms, 36 k-points, 336-point k-mesh for the density of states, spin-polarised): 6.0 to 6.1 min each on 16 vCPUs (AMD EPYC).", "Of these, the runs added for the analysis of the shells (methods run: r²SCAN+U+rVV10) used 98 vCPU-minutes.", "Of these, the runs added for the analysis of the band edges (methods run: r²SCAN+U+rVV10) used 95 vCPU-minutes.", "A calculation may also rest on runs that weren't added for it."]}}